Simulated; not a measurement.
{"formula": "Cd(NH3)2I2", "space_group": "C2/m", "property": "orbital make-up of the electronic states", "method": {"name": "r²SCAN+rVV10, with Löwdin's projections of the states", "program": "our DFT code", "known_error": "In our tests on 61 crystals, our DFT code and VASP agreed within 0.05 eV on a centre and 1 point on a share nine times in ten, but another choice of orbitals often changes a share by 10 to 60% of itself, and typically moves a centre by 0.1 eV, or by 0.3 for an early metal's d and 0.7 for a metal's p."}, "notes": ["Our DFT code projects the states on free atoms' orbitals, made orthogonal by Löwdin's method, and our own script averages over energy, so counts and shares are approximate.", "A shell's centre is the mean energy of the middle 80% of its filled states, over all its element's atoms, and its marks are the means around their 10% and 90% points. Its count includes its share of the bonds, so a formally empty shell has one too.", "What a shell has below the lowest energy that is counted, as in the 2s bands of N, O and F, is left out, so its count can be short.", "In our tests against measurement (in arXiv:1505.05245 and arXiv:2007.11150), r²SCAN put the d states of Zn and Cd 1.6 to 3.2 eV too high.", "Energies are from the valence-band top, and states are counted down to −12 eV, or −17 for Cd 4d. A shell may have gaps between its marks, so its centre is a mean and needn't be a level. Weight in a distant band can pull a mark far out, and the centre too.", "The shares of the highest filled and the lowest empty state are means over any states that are degenerate with them. Those within 0.3 eV can differ, since a flatter band nearby can outweigh that state.", "These states are calculated without spin–orbit coupling, which would split I 5p.", "The remaining notes are on the crystal's structure and ground state.", "The gap in r²SCAN+rVV10 is typically 20 to 30% too narrow, by our tests.", "With spin–orbit coupling a gap in r²SCAN+rVV10 is usually too narrow, so it needn't be nearer the real one than the gap without."], "caution": "Some of these results are doubtful; see the notes after them.", "values": {"filled_shells": {"Cd 4d": {"electrons_per_atom": 10.0, "centre_eV": -7.31, "lower_mark_eV": -7.7, "upper_mark_eV": -6.4}, "N 2p": {"electrons_per_atom": 4.4, "centre_eV": -5.82, "lower_mark_eV": -7.6, "upper_mark_eV": -2.3}, "H 1s": {"electrons_per_atom": 0.5, "centre_eV": -6.99, "lower_mark_eV": -7.7, "upper_mark_eV": -5.7}, "I 5p": {"electrons_per_atom": 5.7, "centre_eV": -0.96, "lower_mark_eV": -2.3, "upper_mark_eV": -0.2}}, "shares_within_0.3_eV_of_the_valence_band_top_percent": {"I 5p": 94, "N 2p": 4, "Cd 4d": 2, "the rest": 1}, "shares_within_0.3_eV_of_the_conduction_band_bottom_percent": {"H 1s": 13, "I 5p": 8, "N 2p": 4, "the rest": 74}, "shares_of_the_highest_filled_state_percent": {"I 5p": 97, "Cd 4d": 2}, "shares_of_the_lowest_empty_state_percent": {"H 1s": 18, "I 5p": 5, "N 2p": 3, "the rest": 74}}, "structure": {"cell": {"a": 8.995, "b": 8.823, "c": 4.369, "beta": 90.46}, "sites": [["Cd", "2a", 0, 0, 0], ["N", "4i", 0.2521, 0, 0.0043], ["H", "4i", 0.2962, 0, 0.7906], ["H", "8j", 0.2059, 0.4075, 0.8849], ["I", "4h", 0, 0.2426, 0.5]], "relaxed_in": "r²SCAN+rVV10", "starting_structure": "a guess, made by putting other elements into another crystal's structure, and relaxing or resizing it with learned potentials"}, "ground_state": {"method": "r²SCAN+rVV10", "program": "our DFT code", "energy_above_hull_meV_per_atom": 0, "magnetic_order": "none"}, "notes_on_the_results": {"notes": ["The rest of the states lies in shells that aren't named, such as most elements' outer s, or in no orbital, as between the atoms. At the conduction-band bottom it is so large that the named shells are a poor description. Most metals' empty p shells aren't projected on, so their neighbours' counts and shares take in part of that weight."]}, "run_times": {"this_property": ["Our DFT code, r²SCAN+rVV10 single point with density of states (11 atoms, 96 k-points, 1,053-point k-mesh for the density of states): 8 s on 16 vCPUs (AMD EPYC)."]}}